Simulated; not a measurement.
{"formula": "TaRu2Be", "space_group": "Fm-3m", "property": "Mössbauer parameters", "of": {"nucleus": "99Ru"}, "method": {"name": "r²SCAN", "program": "dft", "known_error": "In our tests its isomer shifts missed 11 measured ones by 0.06 mm/s on average, of a range of 1.9."}, "notes": ["The parameters are for atoms at rest. Velocities are for the γ ray of 89.4 keV.", "The isomer shift is against Ru metal, from the density at the nucleus by a straight line that is fitted to the measured shifts of 11 sites. Four of those are complex ions, which we calculated in salts of our own choice.", "The values leave out spin–orbit coupling."], "structure": {"cell": {"a": 6.004}, "sites": [["Ta", "4a", 0, 0, 0], ["Ru", "8c", 0.25, 0.25, 0.25], ["Be", "4b", 0.5, 0.5, 0.5]], "relaxed_in": "r²SCAN", "starting_structure": "a calculated one from the Materials Project"}, "values": {"sites": {"Ru": {"isomer_shift_mm_per_s": -0.18, "quadrupole_coupling_mm_per_s": 0}}}, "ground_state": {"method": "r²SCAN", "program": "dft", "energy_above_hull_meV_per_atom": 64, "magnetic_order": "none"}, "notes_on_the_results": {"notes": ["By Löwdin's projections, Ru's d orbitals hold 7.34 electrons. These counts move charge from anions to cations, so they compare only between sites with like neighbours, and to about 0.03 electron.", "The remaining notes are on the crystal's structure and ground state.", "Another structure of this formula, one from OQMD in space group P4/mmm, lies 28 meV per atom below the crystal."]}, "run_times": {"this_property": ["r²SCAN single point with electric field gradients, 2 runs (4 atoms): 7 s (19×19×19 k-mesh) and 19 s (26×26×26 k-mesh) on 4 vCPUs (Intel Xeon).", "r²SCAN single point (4 atoms, 16×16×16 k-mesh): 10 s on 4 vCPUs (Intel Xeon).", "Together these used 2.4 vCPU-minutes."]}}